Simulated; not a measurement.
{"formula": "RbKNpO4", "space_group": "I4mm", "property": "Bader charges", "method": {"name": "r²SCAN+U (U = 1 eV on Np), with Bader's analysis of the density", "program": "our DFT code", "known_error": "In our tests on over 100 crystals, our DFT code's and VASP's mean charges of an element differed by 0.01 e in the median, and by about 0.3 e at most, in perchlorates, where our DFT code's match a calculation with all the electrons."}, "notes": ["Sites are numbered by element in the order of the structure's list, and are given only where an element's atoms differ by 0.05 e or more.", "A Bader charge is not an oxidation state: in a salt it's usually smaller, and in an alloy it also counts how the atoms share the space.", "Our own script averages the atoms' charges, and gives any maximum of the density on a bond between two like atoms of a non-metal or metalloid to those atoms.", "The values leave out spin–orbit coupling.", "The remaining notes are on the crystal's structure and ground state.", "The ground state's moments on neptunium are the spins alone, without the orbital moments that spin–orbit coupling brings. The real moments on neptunium, and their order, may be quite different, or they may vanish.", "With spin–orbit coupling a gap in r²SCAN+U is usually too narrow, so it needn't be nearer the real one than the gap without.", "r²SCAN+U can choose the wrong magnetic order, or give one to a crystal that really has none."], "structure": {"cell": {"a": 4.327, "c": 13.533}, "sites": [["Rb", "2a", 0, 0, 0], ["K", "2a", 0, 0, 0.3003], ["Np", "2a", 0, 0, 0.6539], ["O", "2a", 0, 0, 0.5131], ["O", "2a", 0, 0, 0.7942], ["O", "4b", 0, 0.5, 0.1556]], "relaxed_in": "r²SCAN+U (U = 1 eV on Np)", "starting_structure": "a calculated one from the Alexandria database"}, "values": {"mean_charges_e": {"Rb": 0.86, "K": 0.87, "Np": 2.81, "O": -1.13}, "charges_of_unlike_sites_e": {"O1": -1.08, "O2": -1.08, "O3": -1.18}, "mean_basin_volumes_Å3": {"Rb": 25.4, "K": 20.6, "Np": 13.9, "O": 16.3}}, "ground_state": {"method": "r²SCAN+U", "program": "our DFT code", "energy_above_hull_meV_per_atom": 4, "magnetic_order": "antiferromagnetic"}, "run_times": {"this_property": ["Our DFT code, r²SCAN+U single point with Bader charges (14 atoms, 144 k-points, spin-polarised): 37 s on 16 vCPUs (Intel Xeon)."]}}